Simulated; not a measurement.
{"material": "amorphous In₆₆Zn₃₄ oxide", "nominal_atomic_percent": {"In": 28.33, "O": 57.08, "Zn": 14.59}, "how_its_cells_were_made": "The learned potential PET-MAD-S 1.6 cooled 6 melts of about 99 atoms (starting temperature 3200 to 3600 K) at 70 to 230 K/ps, with its pressure corrected to DFT's, to 45% of their starting temperature, and then to 300 K in a few ps. VASP, in r²SCAN+rVV10 without spin, then relaxed each glass's atoms and volume at 0 K. Springs kept the hot anions from pairing. So fast a quench leaves more disorder than a real glass has, and the composition may really crystallise or unmix.", "cell": "Number 4 of 6. One cell's values scatter about the glass's.", "atoms_in_the_cell": {"In": 28, "O": 57, "Zn": 15}, "structure": {"method": "A learned potential's quench, last relaxed in r²SCAN+rVV10 by our DFT code.", "cubic_cell_side_angstrom": 10.975, "positions_angstrom": {"In": [[0.38, 8.5, 7.22], [7.52, 3.54, 2.43], [5.18, 8.93, 7.01], [2.48, 0.97, 6.57], [6.82, 9.03, 2.67], [7.88, 8.21, 5.57], [0.62, 6.34, 9.52], [10.49, 5.5, 6.38], [9.54, 6.71, 1.44], [2.98, 9.29, 9.36], [4.5, 6.77, 4.07], [5.31, 3.61, 5.28], [6.15, 6.44, 0.76], [2.96, 6.33, 7.05], [2.11, 6.9, 1.69], [10.23, 2.46, 5.22], [8.59, 0.48, 10.81], [3.6, 9.6, 1.57], [3.85, 1.11, 3.26], [9.98, 10.51, 4.99], [0.13, 0.76, 8.86], [3.24, 3.68, 8.81], [0.92, 3.63, 0.19], [4.18, 3.92, 1.82], [8.09, 10.62, 7.81], [6.43, 5.68, 8.2], [7.82, 2.78, 7.39], [6.08, 9.63, 10.31]], "O": [[1.57, 4.91, 8.09], [6.55, 1.9, 3.66], [8.5, 9.45, 3.96], [7.65, 2.16, 0.74], [10.31, 7.67, 10.76], [3.97, 5.95, 2.15], [5.97, 1.99, 6.55], [9.03, 4.71, 1.35], [1.08, 6.77, 5.96], [8.62, 1.17, 6.05], [7.46, 6.33, 10.0], [3.06, 0.1, 4.85], [2.0, 7.64, 8.44], [3.68, 10.64, 7.7], [4.63, 2.3, 9.44], [8.98, 3.78, 4.0], [4.9, 8.46, 9.01], [9.75, 3.65, 7.0], [3.7, 3.12, 3.81], [2.4, 0.44, 1.84], [6.97, 4.57, 6.42], [8.25, 9.46, 9.6], [6.19, 7.85, 4.3], [0.56, 3.0, 2.04], [3.19, 2.9, 6.71], [9.12, 1.28, 8.88], [0.42, 1.06, 6.71], [1.51, 5.65, 0.24], [10.41, 4.46, 9.87], [6.69, 10.12, 6.24], [0.84, 9.83, 8.91], [0.65, 9.18, 5.12], [4.06, 10.56, 10.68], [0.22, 6.46, 2.73], [1.34, 2.36, 9.33], [4.82, 1.94, 1.49], [0.55, 4.13, 4.92], [7.26, 10.38, 1.04], [3.71, 8.01, 5.89], [6.86, 7.51, 7.25], [7.28, 3.79, 9.12], [10.65, 0.23, 0.26], [9.24, 6.61, 5.07], [6.57, 0.38, 9.12], [2.99, 3.39, 0.14], [7.68, 7.27, 1.92], [10.12, 6.89, 8.06], [5.34, 8.32, 0.94], [10.61, 1.01, 3.77], [6.23, 4.79, 3.71], [3.83, 5.28, 5.39], [9.45, 9.39, 6.75], [2.95, 8.2, 3.15], [6.04, 4.39, 0.85], [4.39, 5.4, 8.35], [5.13, 10.41, 2.85], [2.07, 8.63, 0.39]], "Zn": [[0.15, 3.52, 8.31], [6.41, 0.9, 1.96], [6.85, 0.77, 5.15], [0.57, 1.03, 2.07], [0.15, 7.44, 4.35], [7.82, 5.27, 4.76], [5.1, 1.04, 8.06], [0.28, 9.38, 10.91], [6.19, 2.82, 10.48], [2.6, 9.23, 4.77], [10.62, 4.36, 3.03], [8.55, 4.51, 10.41], [8.75, 7.65, 9.3], [2.41, 3.89, 5.12], [3.57, 1.45, 0.04]]}}, "density": {"method": "The volume that VASP's r²SCAN+rVV10 gave after the learned potential's quench.", "known_error": "It was 4% from the measured density (root mean square) in 45 oxide glasses and dense films.", "g_per_cm3": 6.42}, "thermal_conductivity": {"method": "Calculated by the harmonic theory of Allen and Feldman, in r²SCAN+rVV10 without spin, by our plane-wave PAW DFT code. That relaxed the cell's atoms again at its volume, to 0.003 eV/Å, and found its force constants by perturbation theory, at 500 eV and Γ. They were interpolated to 4×4×4 wavevectors, with the long-ranged forces of the Born charges. A mode's diffusivity sums its couplings to the others by the heat flux, and we gave that sum's delta function a Gaussian's standard deviation of 0.93 meV, which is four spacings of the lower half of the modes. The modes have Bose–Einstein statistics, and the structure is frozen at every temperature. Anharmonicity, the long free paths of sound waves, any electrons' heat and a film's interfaces are left out.", "known_error": "It usually reads low, and it failed its check on films. For about 55 bulk oxide glasses at room temperature, it gave a median 0.8 of the measured value, and 0.65 to 1.1 for eight in ten. About a quarter of those were measured as diffusivities, which we multiplied by our own heat capacities. For 19 oxide and nitride films the median was 0.8 too, but that range was 0.5 to 1.6, and it predicted the changes between one laboratory's films no better than assuming none. In–Zn and In–Ga–Zn oxides read 0.45 to 0.75, and no oxide of Hf or Zr could be checked. Other temperatures are nearly unchecked, and the cold values can be much lower still, as Si₃N₄'s was at 100 K.", "at_300_k_w_per_m_k": 0.78, "along_x_y_and_z_at_300_k_w_per_m_k": [0.741, 0.824, 0.777], "by_temperature_w_per_m_k": {"100 K": 0.455, "150 K": 0.588, "200 K": 0.678, "250 K": 0.739, "300 K": 0.78, "400 K": 0.829, "500 K": 0.855, "600 K": 0.871}}, "dielectric_response": {"method": "Perturbation theory in r²SCAN+rVV10 by our DFT code, on a shifted 2×2×2 mesh, with the ions' part from the harmonic modes at Γ. One soft mode can dominate that part in a cell.", "known_error": "These weren't themselves checked against measurements. In 356 oxide cells both constants were a median 2% above those of a method in VASP, whose static constant erred by about 25% against measured oxides. That one was 1.6 to 1.8 times too high for five of nine films with much La or Zr, and only 0.4 to 0.6 of the four highest measured constants, those of Nb₂O₅, SrTa₂O₆, LaLuO₃ and a bismuth borate.", "electronic_dielectric_constant": 4.48, "static_dielectric_constant": 16.6, "mean_born_charges_e": {"In": 3.2, "O": -2.13, "Zn": 2.13}}, "notes_on_the_results": {"remarks": ["1 of the 6 melts showed Bragg peaks at first, and ended amorphous only when cooled again, faster."]}, "run_times": ["r²SCAN+rVV10 relaxation, perturbation theory with a field and Allen–Feldman sums in our DFT code (100 atoms): 802 s on 16 vCPUs (AMD EPYC)."]}